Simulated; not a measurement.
{"formula": "Y3Ru2Pd", "space_group": "P4/mmm", "property": "electric field gradients and quadrupole couplings", "method": {"name": "r²SCAN", "program": "our DFT code", "known_error": "In our tests on 74 crystals, 83 quadrupole couplings of various elements lay typically 10% from the measured ones, and within 25% four times in five, though small ones can be far off."}, "notes": ["The gradients are for atoms at rest. Vzz is the tensor's principal value of largest size. A coupling is the size of eQVzz/h, for the isotope's tabulated quadrupole moment Q (Stone, IAEA, INDC(NDS)-0833, 2021). A site's number counts its element's sites in the structure's order.", "The gradient at Pd is what is left of large parts that cancel. In our repeats of gradients over 0.3 × 10²¹ V/m² that passed our other checks, our DFT code's and VASP's sizes differed by over a quarter at 3 of 36 sites of Pd and 12 of 55 of Pt."], "caution": "Some of these results are doubtful; see the notes after them.", "structure": {"cell": {"a": 3.438, "c": 10.208}, "sites": [["Y", "1a", 0, 0, 0], ["Y", "2g", 0, 0, 0.3252], ["Ru", "2h", 0.5, 0.5, 0.1692], ["Pd", "1d", 0.5, 0.5, 0.5]], "relaxed_in": "r²SCAN", "starting_structure": "a calculated one from the Open Quantum Materials Database"}, "values": {"sites": {"Y1": {"Vzz_1e21_V_per_m2": -0.1, "asymmetry": 0.0}, "Y2": {"Vzz_1e21_V_per_m2": 2.64, "asymmetry": 0.0}, "Ru": {"Vzz_1e21_V_per_m2": 1.49, "asymmetry": 0.0, "isotope": "101Ru", "quadrupole_coupling_size_MHz": 16.6, "highest_NQR_line_MHz": 4.98}, "Pd": {"Vzz_1e21_V_per_m2": -5.79, "asymmetry": 0.0, "Vzz_axis": "along c (towards a neighbouring Ru)", "isotope": "105Pd", "quadrupole_coupling_size_MHz": 92.3, "highest_NQR_line_MHz": 27.7}}}, "ground_state": {"method": "r²SCAN", "program": "our DFT code", "energy_above_hull_meV_per_atom": 2, "magnetic_order": "none"}, "notes_on_the_results": {"notes": ["By Löwdin's projections, Pd's d orbitals hold 9.35 electrons, and dxy + dx²−y² − (dxz + dyz)/2 − dz² is +0.04, with z along the axis of Vzz. These counts move charge from anions to cations, so they compare only between sites with like neighbours, and to about 0.03 electron. A positive imbalance makes Vzz more positive, but uneven p orbitals, which aren't counted, often outweigh it.", "At Y1, Y2 and Ru, a coarser mesh of k-points may change the gradient by up to a quarter, or by 0.04 × 10²¹ V/m² where it is small."]}, "run_times": {"this_property": ["Our DFT code, r²SCAN single point with electric field gradients (6 atoms, 3,240 k-points): 12 s on 16 vCPUs (AMD EPYC).", "Our DFT code, r²SCAN single point with electric field gradients (6 atoms, 1,568 k-points): 24 s on 4 vCPUs (AMD EPYC).", "Our DFT code, r²SCAN single point (6 atoms, 726 k-points): 16 s on 4 vCPUs (AMD EPYC).", "Together these used 5.9 vCPU-minutes."]}}